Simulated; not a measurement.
{"formula": "Ba8PdZn2", "space_group": "C2/m", "property": "electric field gradients and quadrupole couplings", "method": {"name": "r²SCAN", "program": "our DFT code", "known_error": "In our tests on 74 crystals, none a known magnet or with a U, 83 quadrupole couplings lay typically 10% from the measured ones, but small ones can be far off, and in four salts with nearly degenerate d orbitals Fe's Mössbauer splittings were mostly 1.6 to 3 times too large."}, "notes": ["The gradients are for atoms at rest. Vzz is the tensor's principal value of largest size. A coupling is the size of eQVzz/h, for the isotope's tabulated quadrupole moment Q (Stone, IAEA, INDC(NDS)-0833, 2021). A site's number counts its element's sites in the structure's order.", "The gradient at Pd is what is left of large parts that cancel. In our repeats of gradients over 0.3 × 10²¹ V/m² that passed our other checks, our DFT code's and VASP's sizes differed by over a quarter at 3 of 36 sites of Pd and 12 of 55 of Pt.", "The gradients are those of the magnetic state, whose order, uneven filling of the orbitals or slight distortion can give a site a gradient or an asymmetry that the structure's symmetry forbids. Where it makes a site's atoms differ, the largest is given. An NQR line leaves out the hyperfine field of that order, which would split it."], "caution": "Some of these results are doubtful; see the notes after them.", "values": {"sites": {"Ba1": {"Vzz_1e21_V_per_m2": -7.42, "asymmetry": 0.64, "isotope": "137Ba", "quadrupole_coupling_size_MHz": 42.3, "highest_NQR_line_MHz": 22.6}, "Ba2": {"Vzz_1e21_V_per_m2": -4.37, "asymmetry": 0.59, "isotope": "137Ba", "quadrupole_coupling_size_MHz": 24.9, "highest_NQR_line_MHz": 13.1}, "Ba3": {"Vzz_1e21_V_per_m2": -1.11, "asymmetry": 0.24, "isotope": "137Ba", "quadrupole_coupling_size_MHz": 6.35, "highest_NQR_line_MHz": 3.2}, "Ba4": {"Vzz_1e21_V_per_m2": -2.88, "asymmetry": 0.76, "isotope": "137Ba", "quadrupole_coupling_size_MHz": 16.4, "highest_NQR_line_MHz": 8.97}, "Pd": {"Vzz_1e21_V_per_m2": -2.32, "asymmetry": 0.41, "isotope": "105Pd", "quadrupole_coupling_size_MHz": 37.0, "highest_NQR_line_MHz": 10.8}, "Zn": {"Vzz_1e21_V_per_m2": -1.2, "asymmetry": 0.52, "Vzz_axis": "along b", "isotope": "67Zn", "quadrupole_coupling_size_MHz": 3.54, "highest_NQR_line_MHz": 1.01}}}, "structure": {"cell": {"a": 21.441, "b": 5.797, "c": 7.877, "beta": 101.41}, "sites": [["Ba", "4i", 0.086, 0, 0.4051], ["Ba", "4i", 0.1575, 0, 0.9624], ["Ba", "4i", 0.2843, 0, 0.669], ["Ba", "4i", 0.4597, 0, 0.193], ["Pd", "2a", 0, 0, 0], ["Zn", "4i", 0.3034, 0, 0.2555]], "relaxed_in": "r²SCAN", "starting_structure": "a calculated one from the Alexandria database"}, "ground_state": {"method": "r²SCAN", "program": "our DFT code", "energy_above_hull_meV_per_atom": 76, "magnetic_order": "antiferromagnetic"}, "notes_on_the_results": {"notes": ["At Zn, a coarser mesh of k-points changes the gradient by 10%.", "At Ba1, Ba2, Ba3, Ba4 and Pd, a coarser mesh of k-points may change the gradient by up to a quarter, or by 0.04 × 10²¹ V/m² where it is small.", "The remaining notes are on the crystal's structure and ground state.", "Only some starts reach its moments, and DFT often gives such a metal moments that the real one lacks, so this one's may not be real."]}, "run_times": {"this_property": ["Our DFT code, r²SCAN single point with electric field gradients, with its SCF unconverged, 2 runs (22 atoms, 225 k-points, spin-polarised): 11 to 19 min each on 16 vCPUs.", "Our DFT code, r²SCAN single point with electric field gradients (22 atoms, 225 k-points, spin-polarised): 15 min on 32 vCPUs (Intel Xeon).", "Our DFT code, r²SCAN single point with electric field gradients (22 atoms, 108 k-points, spin-polarised): 12 min on 16 vCPUs (AMD EPYC).", "Together these used 19 vCPU-hours."]}}